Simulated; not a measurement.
{"film": "amorphous InGaZnO₄ (cooled at 3 K/ps)", "defect": "one H in an oxygen vacancy", "series": "Single H atoms in oxygen vacancies in amorphous InGaZnO₄ (cooled at 3 K/ps), from site to site", "method": "Plane-wave PAW DFT in our DFT code, at the one k-point (¼, ¼, ¼) and at the film's own fixed lattice. r²SCAN found the structures, with the middle of a smooth cutoff at 330 eV in the searches and then at 540 eV. HSE06, DD-PBE0 and HISS are single points at those structures, at 510 eV. DD-PBE0 has 1/ε∞ = 0.275 of exact exchange, by the film's calculated ε∞, and HISS is a double range-separated hybrid. An even number of electrons was relaxed without spin, and then tested for a lower magnetic state in r²SCAN, but in the hybrids only at saddles with a narrow gap. \"HSE06, relaxed\" is no single point, but has each structure converged again in HSE06. At each charge DFT relaxed starting structures about the site, and for a full shell that stayed there a learned potential proposed more. The lowest form at the site was taken, which needn't be the lowest in the cell. Where hops were searched, it then settled, step by step, into any lower minimum that it reaches with its electrons kept, either over less than 0.2 eV or, if that minimum is no hop away, by a way no higher than its lowest hop. Values are for the settled form unless they say otherwise. Only forms with the H on metal were searched, and a hydroxyl beside trapped electrons may lie lower. Further electrons count as the defect's if a metal within 4.2 Å of the H has a good share of them, so their trap may be a new bond beside it. Some starts at −1 moved metals or an O by 1 to 3 Å to make room for one, and how fast such a form arises is unknown. The learned potential followed up only the first round of those starts, and only where that gave a new or lower form. A formation energy has the Fermi level at the conduction edge, counts O from ½O₂ and H from ½H₂ at rest, and has Kumagai and Oba's correction for a charge's images. A level (q/q′) is the Fermi level at which those charges tie. Levels are counted from the same method's conduction edge in the perfect cell, with its atoms at rest, so a negative one is in the gap and a positive one in the band. That edge is at Γ, from a 2×2×2 mesh. Electrons that spread over more than a quarter of the atoms are the band's, and give no value. Atoms' shares and charges, lengths and harmonic wavenumbers are r²SCAN's. A free energy adds the ideal gas and three modes for each atom that comes or goes, and no other change in the film's vibrations or edges. To see whether the glass itself had relaxed, each full shell's form was undone, with any missing O put back in the best of up to 25 holes. A form one hop away wasn't, and may include such a gain. It's the end of one of the lowest few hops, and others may end lower. In, Ga and Zn count as bonded to O within 2.65, 2.35 and 2.5 Å, and to H within 2.45, 2.2 and 2.25. A bond to O is broken or made if it passes that by 0.15 Å on both sides. Coordinates are in Å from the O, the vacant site, the H or the middle of two H.", "film's_making": "The film is modelled by 8 cubic, periodic and stoichiometric cells of 168 atoms, with no surface and no hydrogen of their own. A learned potential cooled each from a melt, at 3 K/ps from 1,900 to 700 K, at no pressure. r²SCAN relaxed the cells to zero pressure, though a cube keeps a shear stress of about 1 GPa, and aged them: it put a vacancy (neutral, and +2) or a proton at each O, or a hydride beside each metal atom, relaxed, undid that and relaxed again, and kept any form that was over 0.04 eV lower with no O–O or metal–metal bond. A wider search can still find lower ones. A sputtered or ALD film isn't made so, and its structure may differ.", "known_errors": "At 34 sites r²SCAN's search was repeated with twice the effort and another seed. Of their 60 forms, 49 kept their energy within 0.05 eV. Seven came out lower, by up to 0.4 eV (about 30% of r²SCAN's gap), and four higher, by up to 0.75. Forms in five compositions were relaxed again in cells eight times as large, in r²SCAN at the lower cutoff and with no new search. Some bare vacancies then gave their electrons to the band, and fell by 0.4 to 1.5 eV (30% of r²SCAN's gap or more), so the small cell can hold forms that a film wouldn't. They were all three neutral ones whose filled level lay within 0.3 eV of the conduction edge, three of 13 from there to 0.7, and seven of nine at +1 within 0.6, but none of 13 deeper forms. With electrons kept at the defect, 39 levels moved by 0.05 eV (root mean square; 4% of that gap), and 81 formation energies by 0.06, but 20 others, in which more than five atoms move over 0.5 Å, by 0.18 (15%). At the same structures, 16 r²SCAN levels differed in VASP by 0.04 eV, and 40 formation energies by 0.07 (root mean squares; 3 and 5% of the gap). From each method's conduction edge, 29 levels lay on average 0.57 eV higher in r²SCAN than in the RPA with G₀W₀'s edge, and 0.40 higher in HSE06 (19 and 14% of G₀W₀'s gap). DD-PBE0's and HISS's differed from the RPA's by 2 and 5% of it (root mean squares), though their gaps are 17% wider. Those tests were made before starts that rearrange the film were added at −1. With about twice the starts, that form's energy then stayed within 0.05 eV at 11 of 16 sites, fell at two, by up to 0.7 eV (about half of r²SCAN's gap), and rose at three, by up to 0.5. In cells eight times as large, 20 forms with two electrons trapped beside one H were relaxed again too. Five of the nine whose filled level lay over r²SCAN's conduction edge or within 0.3 eV of it gave them to the band, but none of 11 deeper ones. With their electrons kept, their levels moved by 0.05 eV (root mean square; 3% of r²SCAN's gap). ", "lab_check": "We found no measured thermodynamic level or formation energy of this defect in an amorphous film, so those and their trends with composition are unchecked. In crystalline ZnO, r²SCAN makes H on an O site a shallow donor, as is observed. Five of hydrogen's harmonic wavenumbers in crystalline ZnO and In₂O₃ were 5.3% from measured ones in r²SCAN (root mean square, with the stretches' anharmonicity taken out), which just misses our bar of 5%. This defect's two were 8% low and 5% high. HSE06's gap of amorphous InGaZnO₄ is 21% under measured ones, and DD-PBE0's and HISS's are 8 to 9% over.", "cell": {"atoms": "In24 Ga24 Zn24 O96", "side_Å": 12.8, "film's_density_g/cm³": 5.88}, "site": "cell 8, site 156 (In3Zn), an O that was chosen at random, apart from its cell's others", "that_O_in_the_perfect_film": {"its_metals_(and_how_many_O_each_has)": "Zn at 1.97 Å (4 O), In at 2.10 Å (6 O), In at 2.27 Å (5 O), In at 2.45 Å (6 O)", "Bader_charge_e": -1.29, "electron's_potential_energy_over_the_mean_at_O_eV": 0.24, "atoms_within_3.5_Å_xyz": "O 0.00 0.00 0.00; Zn 0.68 1.61 0.91; In 0.95 -1.87 -0.04; In 0.08 0.57 -2.19; In -1.80 -0.65 1.53; O -1.27 -2.51 0.36; O 1.33 -1.18 -2.24; O -2.90 0.17 -0.22; O -0.51 0.39 2.94; O -0.79 2.40 -1.65; O -1.00 2.58 1.28; O 2.19 0.83 2.10; O 2.02 1.39 -1.99; O 1.41 -1.92 2.07; Ga 1.17 -0.38 3.09; In -2.42 2.33 -0.33; Ga 3.02 -0.22 -1.71"}, "cell's_gap_eV": {"r²SCAN": 1.43, "HSE06": 2.55, "DD-PBE0": 3.5, "HISS": 3.5, "HSE06, relaxed": 2.6}, "calculated_static_permittivity_in_the_correction": 12.8, "charges": [{"charge": "+1", "starting_structures": "26", "hydrogen_is": "H on metal", "hydrogen": [{"nearest_O_Å": 2.749, "its_metals": "Zn at 1.75 Å (3 O), In at 1.92 Å (5 O)", "Bader_charge_e": -0.46}], "from_the_chosen_site_Å": 0.43, "film's_change": {"furthest_move": "In by 0.82 Å", "move_over_0.5_Å": "1 In", "bonds_made": "2 In–O"}, "atoms_within_3.5_Å_xyz": "H 0.00 0.00 0.00; Zn 0.32 1.54 0.76; In 0.50 -1.85 -0.18; O 0.86 -1.15 -2.34; O 1.74 0.77 2.01; O -0.99 0.30 2.74; O 0.96 -1.98 1.95; In -2.44 -0.76 1.55; O -1.68 -2.46 0.29; O -1.35 2.49 1.11; Ga 0.69 -0.45 2.97; O 1.65 1.37 -2.24; O -1.17 2.19 -1.86; Ga 2.57 -0.25 -1.80; In -0.18 0.69 -3.08; O -3.20 0.09 -0.32; O 2.74 -1.65 -0.50; O 1.01 3.32 0.19", "H's_wavenumbers_cm⁻¹": [1403, 795, 630], "formation_energy_eV": {"r²SCAN": 2.62, "HSE06": 2.71, "DD-PBE0": 3.14, "HISS": 3.38, "HSE06, relaxed": 2.74}, "of_which_the_images'_correction_in_r²SCAN_eV": 0.1, "to_add_for_a_free_energy_eV": {"note": "Those two gases can't be in equilibrium together. In H₂, water sets a far lower potential for O, which wasn't calculated."}}, {"charge": "0", "starting_structures": "8, of which 6 gave electrons to the conduction band", "hydrogen_is": "H on metal", "hydrogen": [{"nearest_O_Å": 2.361, "its_metals": "In at 1.84 Å (5 O), In at 2.08 Å (6 O), Zn at 2.20 Å (4 O)", "Bader_charge_e": -0.44}], "trapped_electrons": {"of_the_highest_filled_level": "Ga with 3 O has 21% (and gains 0.41 e), Ga with 3 O has 18% (and gains 0.36 e)", "closest_of_those_metals": "Ga–Ga at 2.89 Å, against 3.20 in the perfect film"}, "from_the_chosen_site_Å": 0.74, "film's_change": {"furthest_move": "O by 2.13 Å", "move_over_0.5_Å": "2 O, 1 In and 1 Zn", "bonds_broken": "2 Ga–O", "bonds_made": "3 In–O and 1 Ga–O"}, "trapped_electrons'_Kohn–Sham_level_eV": {"r²SCAN": -0.8, "HSE06": -1.5, "DD-PBE0": -2.39, "HISS": -2.24, "HSE06, relaxed": -1.44}, "formation_energy_eV": {"r²SCAN": 5.6, "HSE06": 5.7, "DD-PBE0": 5.78, "HISS": 6.29, "HSE06, relaxed": 5.69}}, {"charge": "−1", "starting_structures": "104, of which 81 gave electrons to the conduction band, 5 trapped their charge elsewhere in the film and 3 went to another place or bonding", "hydrogen_is": "H on metal", "hydrogen": [{"nearest_O_Å": 2.675, "its_metals": "Zn at 1.71 Å (3 O), In at 1.90 Å (5 O)", "Bader_charge_e": -0.45}], "trapped_electrons": {"of_the_highest_filled_level": "In with 4 O has 20% (and gains 0.63 e), In with 4 O has 12% (and gains 0.40 e)", "closest_of_those_metals": "In–In at 2.91 Å, against 3.36 in the perfect film"}, "from_the_chosen_site_Å": 0.67, "film's_change": {"furthest_move": "O by 1.44 Å", "move_over_0.5_Å": "5 O, 1 In and 1 Zn", "bonds_broken": "2 In–O and 1 Zn–O", "bonds_made": "2 In–O and 1 Ga–O"}, "atoms_within_3.5_Å_xyz": "H 0.00 0.00 0.00; Zn 0.06 1.49 0.83; In 0.33 -1.86 -0.14; O 0.63 -1.12 -2.35; O 1.61 0.77 2.05; O -2.74 0.11 -0.66; O -1.09 0.27 2.71; Ga 2.32 -0.23 -1.78; O 0.87 -2.00 1.98; Ga 0.58 -0.48 2.99; O 2.56 -1.68 -0.52; O -1.84 -2.50 0.29; In -2.69 -0.67 1.44; O 1.44 1.42 -2.38; O -1.67 2.42 1.11; In -0.44 0.71 -3.15; O 0.65 3.27 0.14; O -1.33 2.32 -2.01", "H's_wavenumbers_cm⁻¹": [1531, 793, 587], "trapped_electrons'_Kohn–Sham_level_eV": {"r²SCAN": 0.13, "HSE06": -0.33, "DD-PBE0": -1.13, "HISS": -0.73, "HSE06, relaxed": -0.47}, "formation_energy_eV": {"r²SCAN": 4.56, "HSE06": 4.36, "DD-PBE0": 4.07, "HISS": 4.66, "HSE06, relaxed": 4.34}, "of_which_the_images'_correction_in_r²SCAN_eV": 0.07, "to_add_for_a_free_energy_eV": {"note": "Those two gases can't be in equilibrium together. In H₂, water sets a far lower potential for O, which wasn't calculated."}}], "level_(+1/−1)_from_the_conduction_edge_eV": {"r²SCAN": 0.97, "HSE06": 0.83, "DD-PBE0": 0.46, "HISS": 0.64, "HSE06, relaxed": 0.8}, "stable_charge_at_the_conduction_edge,_before_any_hop": {"r²SCAN": "+1", "HSE06": "+1", "DD-PBE0": "+1", "HISS": "+1", "HSE06, relaxed": "+1"}, "those_methods_agree_on_it": true, "formation_energy_of_this_site's_vacancy_with_no_H,_before_any_settling_elsewhere,_by_charge_eV": {"+2": {"r²SCAN": 3.08, "HSE06": 3.3, "DD-PBE0": 4.15, "HISS": 4.41, "HSE06, relaxed": 3.37}, "0": {"r²SCAN": 3.53, "HSE06": 3.35, "DD-PBE0": 3.44, "HISS": 3.92, "HSE06, relaxed": 3.35}}, "energy_of_filling_it_from_H₂,_for_each_H,_with_electrons_at_the_conduction_edge_eV": {"from charge 0 to +1": {"r²SCAN": -0.9, "HSE06": -0.64, "DD-PBE0": -0.3, "HISS": -0.54, "HSE06, relaxed": -0.61}, "from charge +2 to +1": {"r²SCAN": -0.46, "HSE06": -0.59, "DD-PBE0": -1.01, "HISS": -1.03, "HSE06, relaxed": -0.62}}, "notes": ["At charge 0, the program warns of unconfirmed_state in HSE06, DD-PBE0, HISS and relaxed HSE06.", "At charge 0, the form given is a separate and much higher structure, and not the lowest charge's form with one electron fewer, so no level is taken from it.", "At charge −1, in r²SCAN, the highest filled level lies over the conduction edge or within 0.3 eV of it, so in a larger cell the band may take its electrons."], "note_on_the_runs": "A run of rough relaxations has up to four, with the time of all and the steps of the longest.", "run_times": ["rough r²SCAN relaxations of a search, in our DFT code, 14 runs (168 atoms): 56 to 402 s each on 8 vCPUs (AMD EPYC).", "relaxations with a learned potential, and not DFT (168 atoms): 7 s on one shared H100.", "rough r²SCAN relaxations of a search, in our DFT code, 46 runs (168 atoms): 135 to 2,918 s each on 4 vCPUs (AMD EPYC, AMD EPYC 9755, Intel Xeon).", "r²SCAN relaxation and single point, in our DFT code, 6 runs (168 atoms): 213 to 1,004 s each on 8 vCPUs (AMD EPYC, AMD EPYC 9755).", "single points in HSE06, DD-PBE0, HISS, with the search for lower states, in our DFT code, 2 runs (168 atoms): 41 to 42 s each on one H200.", "HSE06 relaxation and single point, in our DFT code, 2 runs (168 atoms): 20 to 24 s each on one H200.", "r²SCAN force constants by finite differences, in our DFT code, 3 runs (168 atoms): 221 to 318 s each on 8 vCPUs (AMD EPYC, AMD EPYC 9755).", "single points in HSE06, DD-PBE0, HISS, with the search for lower states, in our DFT code, 2 runs (168 atoms): 57 to 210 s each on one H100.", "HSE06 relaxation and single point, in our DFT code, 2 runs (168 atoms): 27 to 69 s each on one H100.", "the molecule O₂ in each method, in our DFT code (2 atoms): 256 s on 8 vCPUs (AMD EPYC).", "the molecule H₂ in each method, in our DFT code (2 atoms): 149 s on 8 vCPUs (AMD EPYC).", "single points in r²SCAN, HSE06, DD-PBE0, HISS, with the search for lower states, in our DFT code (168 atoms): 112 s on one H200.", "single points in HSE06, with the search for lower states, in our DFT code (168 atoms): 37 s on one H200."]}